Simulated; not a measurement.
{"formula": "Rb2LiNiF6", "space_group": "I4/mmm", "property": "effective masses", "method": {"name": "r²SCAN+U without spin–orbit coupling or phonons, as the bare bands' conductivity masses, averaged over each edge's carriers at 300 K", "program": "The DFT code and BoltzTraP2 26.3.1"}, "notes": ["A carrier's mass is the harmonic mean over directions.", "The distance to the next band is the least at one k-point, among the states within 0.1 eV of the edge.", "A density-of-states mass is that of one band with both spins which would hold as many carriers.", "The moments are held in their order, which a real crystal may have lost at 300 K. Another order, even of nearly the same energy, can halve or double a heavy mass.", "Values are capped at 50 mₑ. A heavier mass is only rough, and the interpolation's noise can make it far too light.", "These masses can depend strongly on the U, and with the same U two codes differed by a quarter in one of our tests. Real carriers in such a crystal may hop as small polarons, which are left out.", "Coordinates of k are in the reciprocal axes of the conventional cell.", "The remaining notes are on the crystal's structure and ground state.", "In our tests on five chlorides and bromides, the gap in r²SCAN with a U was up to 1.5 eV too narrow. We have tested no fluoride, whose gap may be several eV too narrow.", "r²SCAN+U can choose the wrong magnetic order, or give one to a crystal that really has none.", "With a U, an order of the d orbitals can distort a crystal far more than it really does."], "caution": "Some of these results are doubtful; see the notes after them.", "values": {"electron_mass_mₑ": 10, "electron_masses_by_direction_mₑ": {"in the ab plane": 7.0, "along c": "over 50"}, "electron_density_of_states_mass_mₑ": 7.9, "effective_density_of_conduction_states_at_300_K_per_cm3": 5.5e+20, "conduction_bottom_at": "zone-boundary point k = (0.5, 0.5, 0.5)", "distance_to_the_next_conduction_band_of_its_spin_eV": "over 5", "distance_to_the_conduction_bottom_of_the_other_spin_eV": 1.55, "hole_mass_mₑ": 2.7, "hole_masses_by_direction_mₑ": {"in the ab plane": 4.9, "along c": 1.4}, "hole_density_of_states_mass_mₑ": 1.9, "effective_density_of_valence_states_at_300_K_per_cm3": 6.6e+19, "valence_top_at": "Γ", "distance_to_the_next_valence_band_of_its_spin_eV": 0.79, "distance_to_the_valence_top_of_the_other_spin_eV": 0.73}, "structure": {"cell": {"a": 5.834, "c": 7.954}, "sites": [["Rb", "4d", 0, 0.5, 0.25], ["Li", "2a", 0, 0, 0], ["Ni", "2b", 0, 0, 0.5], ["F", "4e", 0, 0, 0.2427], ["F", "8h", 0.2786, 0.2786, 0]], "relaxed_in": "r²SCAN+U (U = 2.4 eV on Ni)", "starting_structure": "a calculated one from the Materials Project"}, "ground_state": {"method": "r²SCAN+U", "program": "dft", "energy_above_hull_meV_per_atom": 21, "magnetic_order": "ferromagnetic"}, "notes_on_the_results": {"notes": ["Electrons, whose edge lies at the zone-boundary point k = (0.5, 0.5, 0.5): 7.05 mₑ in the ab plane and 81 along c, with a harmonic mean of 10.1. Their density-of-states mass, that of one band with both spins which would hold as many carriers as all their valleys do, is 7.87 mₑ. At the edge's own wavevector, the next band of its spin lies 9.50 eV higher. Among the states within 0.1 eV of the edge, that vertical distance falls to about 7.34 eV. The other spin's edge lies about 1.55 eV higher.", "The gap of these bands, 1.20 eV, is well under HSE06's, 3.06, but HSE06 can overstate the gaps of such compounds, so either may be the nearer.", "The remaining notes are on the crystal's structure and ground state.", "The crystal's relaxation began in space group Fm-3m with 10 atoms in the primitive cell, and didn't keep that symmetry."], "on_the_method": {"known_error": "We have no test on magnets or on bands as narrow as its electrons', whose masses depend strongly on the functional and the U, and whose real carriers often hop as small polarons."}}, "run_times": {"this_property": ["r²SCAN+U single point with band energies, 5 runs (10 atoms, 8×8×8 k-mesh, spin-polarised): from 16 s (bands at 61 k-points) to 30 s (bands at 320 k-points) on 16 vCPUs (Intel Xeon), summing to 1.7 min.", "BoltzTraP2, band interpolation and Boltzmann transport (10 atoms, 2 bands, 218 irreducible k-points): 6 s on 4 vCPUs (AMD EPYC).", "Together these used 28 vCPU-minutes."]}}